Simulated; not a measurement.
{"formula": "BaLuIO6", "space_group": "P312", "property": "refractive index and optical absorption", "method": {"name": "r²SCAN by independent particles, moved to HSE06's gap, without excitons, local fields, phonons or spin–orbit coupling", "program": "dft", "known_error": "In our tests on 54 crystals with direct gaps over 1.2 eV, it missed the refractive index measured below the gap by 3% on average, while Abbe numbers were about a quarter too high, and absorption near the edge was often only half the measured."}, "notes": ["If p, d or f levels of I form a band edge, spin–orbit coupling mixes them, which can brighten a weak or forbidden transition, though not one that parity forbids.", "r²SCAN puts lutetium's filled 4f level too high, so it may form the valence top here or mix into it, where a real crystal's doesn't.", "The remaining notes are on the crystal's structure and ground state.", "The gap in r²SCAN is typically 20 to 30% too narrow, by our tests.", "With spin–orbit coupling a gap in r²SCAN is usually too narrow, so it needn't be nearer the real one than the gap without."], "values": {"refractive_index_at_long_wavelengths": 1.78, "electronic_permittivity": 3.19, "refractive_index_at_589_nm": 1.81, "refractive_index_at_589_nm_by_polarisation": {"across c": 1.83, "along c": 1.77}, "birefringence_at_long_wavelengths": 0.051, "birefringence_at_589_nm": 0.056, "abbe_number": 43, "onset_of_direct_absorption_at_1_per_μm_eV": 4.85, "onset_above_band_gap_eV": 0.68, "onset_of_direct_absorption_at_10_per_μm_eV": 5.37, "direct_absorption_at_589_nm_per_μm": 0, "efficiency_of_an_ideal_solar_cell_0.5_μm_thick_by_direct_absorption_percent": 0.0}, "structure": {"cell": {"a": 5.549, "c": 5.579}, "sites": [["Ba", "1a", 0, 0, 0], ["Lu", "1d", "1/3", "2/3", 0.5], ["I", "1f", "2/3", "1/3", 0.5], ["O", "6l", 0.4007, 0.043, 0.6941]], "relaxed_in": "r²SCAN", "starting_structure": "a guess, made by putting other elements into another crystal's structure, and relaxing or resizing it with learned potentials"}, "ground_state": {"method": "r²SCAN", "program": "dft", "energy_above_hull_meV_per_atom": 0, "magnetic_order": "none"}, "notes_on_the_results": {"notes": ["Every transition is moved up by 1.20 eV, which makes the least direct gap 4.18 eV, as in HSE06. That is also its band gap.", "The transition across r²SCAN's least direct gap, at Γ, is weak: its Kane energy 2|p|²/m is 0.07 eV, as a mean over polarisations (0.00 across c and 0.22 along c). The first transition at that point whose mean Kane energy is 1 eV or more lies 0.95 eV higher.", "Direct absorption that is under 1 per μm, but can still matter in a thick piece, begins at the least direct gap of 4.18 eV.", "The polarisations' onsets lie close together: their spread, from where one reaches 1 per μm to where all do, is 0.02 eV.", "Up to 11 eV, the mean ε₂, smoothed by 0.1 eV, has peaks of 1.6 at 5.5 eV, 1.7 at 5.9 eV and 7.9 at 10.7 eV.", "The onsets share the error of HSE06's gap. In our tests on crystals other than halides to which it gave 4 to 6 eV, HSE06 missed 14 measured band gaps by 0.4 eV on average, nearly always too narrow, and 28 edges of absorption by as much, either way."]}, "run_times": {"this_property": ["HSE06 single point with band energies (9 atoms, 4×4×4 k-mesh, bands at 1 k-point): 12 s on 16 vCPUs (AMD EPYC).", "r²SCAN single point with independent-particle optics (9 atoms, 5×5×5 k-mesh, 85 bands, k·p interpolation between the k-points): 46 s on 4 vCPUs (Intel Xeon).", "r²SCAN single point with independent-particle optics (9 atoms, 5×5×5 k-mesh, 1 k-point for the optics, 26 empty bands): 29 s on 4 vCPUs (Intel Xeon).", "Together these used 8.2 vCPU-minutes."]}}